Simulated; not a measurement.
{"material": "amorphous Si₇₀Ge₁₆Al₁₄ oxide", "family": "silicate glasses and oxynitrides", "design": {"base": "Si", "second": "Ge", "second_percent": 16, "third": "Al", "third_percent": 14, "fourth": null, "fourth_percent": 0, "nitrogen": 0}, "nominal_atomic_percent": {"Al": 4.78, "Ge": 5.46, "O": 65.87, "Si": 23.89}, "method": "One cell of this glass, which learned potentials quenched from the melt and DFT then relaxed. One cell's values scatter about the glass's. Springs kept the hot anions from pairing. So fast a quench leaves more disorder than a real glass has, and the composition may really crystallise or unmix. VASP then calculated the cells in r²SCAN+rVV10 at one k-point, without spin. A cell counts as relaxed if no force is over 0.15 eV/Å. A learned potential proposes how the ions follow a strain or a field, and directions in which it slides are pinned. That can leave one cell's modulus a fifth too high. The moduli are Voigt's averages, an upper bound. Neighbours are counted within 1.32 times the cation's usual distance to its three nearest anions, and their means are over the cations. The mean bond length averages each kind of bond's median. The formation energy is from the elements' crystals and molecules, whose runs had their own cutoff and k-meshes, with no correction. The electrons' responses are plain r²SCAN's. The spectrum is of independent electrons on a finer mesh, with the empty bands raised by HSE06's shift. Tauc's line is fitted where α is 30,000 to 100,000 per cm, and no gap is given where it ends well below the cells' lowest transitions. The index is at 633 nm, from ε∞ in a finite field, with that spectrum's dispersion.", "check_against_measurements": {"summary": "Against measurements on dense films and bulk glasses of oxides and oxynitrides, this method's mean error, and its root-mean-square error in a change, were: density 1% low and 5% (45 cases); Young's modulus 18% low and 21% (29 cases); index 1% high and 3% (34 cases); dielectric constant κ 3% low and 37% (76 cases); Tauc gap 13% low and 23% (31 cases, and 1 with no value). Over amorphous materials of all sorts, they were 1% high and 2% for 50 bond lengths, and 1% high and 13% for 53 coordination numbers. No formation energy or thermal conductivity was compared.", "properties": {"density": {"bar": "met", "least_change_taken_as_resolved": "12%"}, "Young's modulus": {"bar": "missed, with an error in a change of 21% (23% among films), against a bar of 11% and 64% for predicting no change", "least_change_taken_as_resolved": "26%"}, "refractive index": {"bar": "missed, with an error in a change of 4.1% among films, against a bar of 3.5% and 19% for predicting no change", "least_change_taken_as_resolved": "7%"}, "dielectric constant κ": {"bar": "missed, with an error in a change of 37% (45% among films), against a bar of 15% and 90% for predicting no change", "least_change_taken_as_resolved": "57%"}, "Tauc gap": {"bar": "missed, with an error in a change of 23%, against a bar of 9% and 39% for predicting no change", "least_change_taken_as_resolved": "26%"}, "mean bond length": {"bar": "missed, with an error in a change of 2.7% among films, against a bar of 2% and 22% for predicting no change", "least_change_taken_as_resolved": "4%"}, "mean coordination number": {"bar": "missed, with an error in a change of 13% (15% among films), against a bar of 10% and 69% for predicting no change", "least_change_taken_as_resolved": "17%"}}}, "atoms_in_the_cell": {"Al": 6, "Ge": 5, "O": 67, "Si": 24}, "density_g_per_cm3": 2.394, "youngs_modulus_gpa": 37.218, "mean_coordination": 3.943, "mean_bond_length_angstrom": 1.658, "formation_energy_ev_per_atom": -2.76, "static_dielectric_constant": 4.197, "refractive_index": 1.485, "tauc_gap_ev": 6.529, "bulk_modulus_gpa": 16.622, "shear_modulus_gpa": 16.514, "electronic_dielectric_constant": 2.177, "hse06_gap_between_levels_at_gamma_ev": 4.546, "failures": [], "structure_from_the_learned_potential": {"cubic_cell_side_angstrom": 11.781, "positions_angstrom": {"Al": [[10.954, 5.148, 4.714], [10.727, 10.283, 4.88], [0.742, 8.459, 0.128], [1.923, 9.834, 3.098], [0.212, 11.155, 2.139], [4.822, 7.312, 7.253]], "Ge": [[0.517, 11.326, 10.677], [4.593, 8.339, 2.643], [9.779, 6.648, 11.224], [6.182, 0.763, 7.17], [2.672, 5.894, 10.934]], "O": [[4.422, 5.965, 10.904], [9.121, 7.135, 9.742], [4.831, 8.93, 7.706], [10.657, 11.285, 6.298], [9.624, 9.641, 9.387], [2.772, 2.821, 5.345], [10.515, 6.092, 6.058], [4.292, 6.974, 5.707], [7.232, 0.63, 5.792], [11.38, 1.321, 8.048], [8.846, 1.558, 3.865], [10.762, 8.636, 5.391], [5.64, 1.807, 0.948], [2.212, 11.531, 2.52], [9.086, 0.2, 8.405], [9.371, 10.733, 3.851], [6.077, 11.148, 8.195], [4.649, 1.236, 6.483], [5.083, 9.562, 10.228], [4.556, 6.639, 3.064], [11.018, 7.434, 0.212], [2.131, 4.656, 0.292], [8.366, 7.144, 2.029], [0.417, 10.444, 3.847], [0.687, 9.64, 10.631], [4.208, 8.896, 0.986], [6.13, 10.713, 0.541], [10.649, 0.029, 10.546], [9.042, 7.95, 7.293], [0.462, 4.066, 4.637], [3.346, 9.055, 3.599], [2.367, 5.442, 9.251], [5.611, 1.318, 10.199], [2.144, 1.187, 7.273], [3.555, 3.335, 7.793], [7.193, 8.835, 8.907], [7.737, 3.1, 10.424], [6.957, 4.133, 0.921], [1.69, 4.771, 6.822], [1.967, 7.332, 11.469], [6.97, 5.655, 10.521], [5.389, 6.226, 8.409], [0.888, 9.43, 1.627], [3.638, 0.27, 0.207], [8.414, 9.605, 1.191], [0.946, 0.165, 0.527], [5.454, 3.873, 9.547], [2.746, 5.283, 4.411], [2.336, 2.224, 1.55], [9.461, 1.898, 6.415], [8.583, 7.302, 4.74], [8.112, 0.303, 1.745], [7.522, 3.291, 5.378], [6.834, 2.104, 8.086], [1.531, 0.517, 9.675], [9.225, 5.083, 11.652], [3.675, 2.716, 11.212], [10.024, 5.537, 3.339], [4.357, 3.979, 1.618], [8.171, 11.321, 10.88], [6.234, 2.987, 3.176], [10.669, 0.437, 2.177], [5.278, 4.738, 4.879], [6.322, 8.733, 2.808], [1.244, 3.085, 8.918], [6.562, 8.139, 0.259], [7.428, 5.27, 3.579]], "Si": [[7.421, 8.399, 1.64], [1.112, 1.524, 8.47], [4.227, 5.926, 4.496], [8.26, 1.829, 5.339], [6.43, 2.591, 9.553], [2.223, 4.189, 8.245], [4.662, 1.446, 11.487], [9.364, 11.199, 9.79], [7.714, 4.465, 11.321], [9.252, 0.268, 2.939], [1.917, 4.208, 5.293], [3.08, 3.449, 0.759], [5.816, 3.244, 1.662], [5.793, 9.66, 8.752], [3.338, 2.125, 6.704], [2.395, 0.64, 1.194], [9.757, 7.52, 5.886], [5.441, 9.327, 0.0], [8.746, 8.431, 8.786], [10.154, 0.675, 7.231], [7.735, 11.001, 0.634], [6.629, 4.082, 4.295], [8.624, 6.328, 3.44], [5.514, 5.47, 9.805]]}}, "structure_relaxed_by_dft": {"cubic_cell_side_angstrom": 11.635, "positions_angstrom": {"Al": [[10.702, 4.88, 4.65], [10.572, 10.205, 4.928], [0.759, 8.295, 0.246], [1.955, 9.752, 3.205], [0.236, 10.975, 2.175], [4.631, 7.2, 7.16]], "Ge": [[0.432, 11.125, 10.57], [4.549, 8.224, 2.64], [9.599, 6.617, 11.524], [6.182, 0.724, 7.003], [2.711, 5.875, 10.71]], "O": [[4.462, 5.966, 10.761], [9.092, 7.305, 10.032], [4.722, 8.826, 7.572], [10.529, 11.309, 6.258], [9.408, 9.674, 9.064], [2.718, 2.63, 5.153], [10.403, 5.939, 5.937], [3.989, 6.835, 5.662], [7.28, 0.707, 5.657], [11.305, 1.475, 7.992], [8.853, 1.676, 3.781], [10.573, 8.594, 5.543], [5.583, 1.774, 0.89], [2.162, 11.442, 2.571], [8.936, 0.46, 8.298], [9.234, 10.652, 3.865], [6.155, 10.953, 8.019], [4.643, 1.087, 6.264], [4.948, 9.529, 10.079], [4.356, 6.53, 3.017], [11.018, 7.2, 0.554], [2.089, 4.643, 0.182], [8.375, 7.025, 1.828], [0.409, 10.307, 3.904], [0.421, 9.436, 10.614], [4.122, 8.779, 0.999], [6.017, 10.592, 0.584], [10.468, 0.108, 10.402], [8.918, 7.603, 7.363], [0.329, 3.772, 4.537], [3.43, 9.045, 3.67], [2.508, 5.401, 9.002], [5.518, 1.236, 10.004], [2.19, 1.104, 7.197], [3.643, 3.261, 7.536], [7.042, 8.611, 8.873], [7.676, 2.981, 10.268], [6.861, 4.106, 0.864], [1.592, 4.503, 6.701], [2.017, 7.335, 11.19], [7.008, 5.571, 10.297], [5.362, 6.13, 8.229], [0.986, 9.287, 1.716], [3.574, 0.226, 0.227], [8.335, 9.518, 1.13], [0.918, 0.112, 0.542], [5.379, 3.818, 9.471], [2.552, 5.108, 4.278], [2.24, 2.232, 1.504], [9.436, 2.12, 6.319], [8.541, 7.229, 4.633], [7.98, 0.347, 1.759], [7.482, 3.416, 5.261], [6.701, 2.129, 7.898], [1.529, 0.345, 9.545], [9.182, 4.936, 11.544], [3.596, 2.644, 11.022], [9.785, 5.289, 3.269], [4.275, 3.947, 1.554], [7.993, 11.256, 10.716], [6.146, 2.968, 3.124], [10.551, 0.404, 2.127], [5.101, 4.661, 4.838], [6.312, 8.496, 2.775], [1.486, 2.978, 8.949], [6.458, 8.051, 0.185], [7.145, 5.377, 3.459]], "Si": [[7.348, 8.294, 1.532], [1.199, 1.465, 8.421], [4.004, 5.803, 4.435], [8.24, 1.965, 5.241], [6.347, 2.531, 9.403], [2.322, 4.076, 8.095], [4.589, 1.383, 11.308], [9.178, 11.182, 9.609], [7.692, 4.364, 11.143], [9.152, 0.315, 2.92], [1.794, 3.973, 5.156], [3.001, 3.425, 0.686], [5.733, 3.215, 1.601], [5.714, 9.515, 8.623], [3.354, 2.004, 6.516], [2.338, 0.64, 1.205], [9.635, 7.372, 5.898], [5.316, 9.235, 11.616], [8.624, 8.286, 8.799], [10.063, 0.877, 7.168], [7.615, 10.923, 0.622], [6.476, 4.114, 4.21], [8.494, 6.236, 3.348], [5.521, 5.422, 9.649]]}}, "run_times": ["melt and quench on the learned potential PET-MAD-S 1.6 (with VASP's single points, to correct its pressure), 5 runs (97 to 102 atoms): 5,063 to 6,863 s each on 4 vCPUs (AMD EPYC, Intel Xeon).", "r²SCAN+rVV10 relaxation in VASP, 6 runs (97 to 102 atoms): 349 to 4,065 s each on 16 vCPUs (AMD EPYC, Intel Xeon).", "r²SCAN response to a field in VASP, 4 runs (100 to 102 atoms): 1,406 to 2,825 s each on 16 vCPUs (AMD EPYC).", "r²SCAN response to a field in VASP (again, by damped steps, as the Born charges had missed their sum rule), 3 runs (100 to 102 atoms): 1,968 to 4,938 s each on 16 vCPUs (AMD EPYC).", "r²SCAN+rVV10 force constants in VASP, 4 runs (100 to 102 atoms): 821 to 1,468 s each on 16 vCPUs (AMD EPYC, Intel Xeon).", "r²SCAN+rVV10 elastic constants in VASP, 6 runs (97 to 102 atoms): 1,669 to 3,963 s each on 16 vCPUs (AMD EPYC, Intel Xeon).", "HSE06 levels in VASP, 4 runs (100 to 102 atoms): 147 to 280 s each on 16 vCPUs (AMD EPYC, Intel Xeon).", "r²SCAN optical spectrum in VASP, 4 runs (100 to 102 atoms): 451 to 930 s each on 16 vCPUs (AMD EPYC, Intel Xeon).", "melt and quench on the learned potential PET-MAD-S 1.6 (102 atoms): 5,302 s on 4 vCPUs (AMD EPYC)."]}